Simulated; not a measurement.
{"material": "amorphous Sb₂₄S₂₈Te₂₆Se₂₂", "nominal_atomic_percent": {"S": 28.0, "Sb": 24.0, "Se": 22.0, "Te": 26.0}, "how_its_cells_were_made": "A learned potential (a NEP) cooled 6 melts of about 100 atoms (starting temperature 1200 K) at 0.7 K/ps, under 0.3 GPa, and another, PET-MAD, annealed them. VASP, in r²SCAN+rVV10 without spin, then relaxed each glass's atoms and volume at 0 K. The melts were cooled under a load, which was chosen to bring six trial glasses near their measured densities. So fast a quench leaves more disorder than a real glass has, and the composition may really crystallise or unmix.", "cells": 6, "density": {"method": "The volume that VASP's r²SCAN+rVV10 gave after the learned potential's quench.", "known_error": "It was about 4% under the measured density in 32 chalcogenide glasses and films.", "g_per_cm3": 4.83}, "thermal_conductivity": {"method": "Calculated by the harmonic theory of Allen and Feldman, in r²SCAN+rVV10 without spin, by our plane-wave PAW DFT code. That relaxed each cell's atoms again at its volume, to 0.003 eV/Å, and found its force constants by perturbation theory, at 300 eV and Γ. They were interpolated to 4×4×4 wavevectors, with the long-ranged forces of the Born charges. Those forces are left out in cells 2, 4 and 5, where the filled and empty levels at that k-point, which may be a defect's, lie within 0.5 eV, and the levels there are smeared by 0.05 eV. A mode's diffusivity sums its couplings to the others by the heat flux, and we gave that sum's delta function a Gaussian's standard deviation of 0.35 to 0.36 meV, which is four spacings of the lower half of the modes. The modes have Bose–Einstein statistics, and the structure is frozen at every temperature. Anharmonicity, the long free paths of sound waves, any electrons' heat and a film's interfaces are left out.", "known_error": "It usually reads low, and it failed its check on changes. For about 35 chalcogenide glasses and films at room temperature, it gave a median of about 0.75 of the measured value, and 0.6 to 1.15 for eight in ten. Most bulk selenides read about 0.7, as did Ge₂Sb₂Te₅, the best-measured film, while one laboratory's films and two Te-rich glasses mostly read high. It followed the changes among bulk Ge–Ga–Se glasses, but among like tellurides it did worse than assuming none. Other temperatures are unchecked, and many such glasses soften or crystallise below 600 K.", "numerical_tests": "In tests on about ten chalcogenide cells, another k-point moved the value at 300 K by up to 4%, and the recommended 500 eV by about 1% at most. Leaving out the Born charges' forces lowered it by 2 to 6%. VASP's force constants, with our own sum, gave 7% more in one cell. Twice the atoms moved GeSe₂'s by −1 ± 3%.", "cautions": ["Some of these results are doubtful; see the notes after them."], "at_300_k_w_per_m_k": 0.156, "its_standard_error_over_the_cells": 0.007, "by_cell_at_300_k_w_per_m_k": {"1": 0.167, "2": 0.147, "3": 0.138, "4": 0.176, "5": 0.141, "6": 0.17}, "thermal_diffusivity_at_300_k_mm2_per_s": 0.121, "by_temperature_w_per_m_k": {"100 K": 0.142, "150 K": 0.15, "200 K": 0.154, "250 K": 0.155, "300 K": 0.156, "400 K": 0.158, "500 K": 0.158, "600 K": 0.158}, "notes_on_the_results": {"cautions": ["In cells 1, 4 and 5, some interpolated modes away from Γ are imaginary, and are left out."]}}, "minimum_thermal_conductivity": {"method": "Cahill and Pohl's formula, for comparison, with the speeds of sound from Voigt's averages of VASP's r²SCAN+rVV10 elastic constants. For those a learned potential proposed how the ions follow a strain.", "known_error": "It reads high. For about 35 chalcogenides, the value at 300 K was a median 1.3 times the measured one, and 1.1 to 2.1 for eight in ten. Such cells' Young's moduli average about 14% under the measured ones, so the speeds are probably a little low.", "longitudinal_and_transverse_speeds_km_per_s": [2.33, 1.24], "at_300_k_w_per_m_k": 0.27, "at_high_temperature_w_per_m_k": 0.27}, "thermodynamics": {"method": "Our harmonic sums over the same r²SCAN+rVV10 modes of our DFT code, at constant volume.", "known_error": "They weren't checked against measurements. They leave out anharmonicity, expansion, the glass transition and the configurational entropy.", "heat_capacity_j_per_g_k": {"100 K": 0.203, "150 K": 0.237, "200 K": 0.254, "250 K": 0.262, "300 K": 0.268, "400 K": 0.273, "500 K": 0.276, "600 K": 0.277}, "vibrational_entropy_at_300_k_j_per_k_and_mole_of_atoms": 43.2, "zero_point_energy_mev_per_atom": 24.9}, "vibrations": {"method": "Our sums over the same harmonic r²SCAN+rVV10 modes and Allen–Feldman diffusivities of our DFT code, with the cells pooled. A participation ratio is 1 where all atoms share a mode's energy equally.", "known_error": "They weren't checked against measurements. In four cells of various glasses, VASP's wavenumbers agreed within about 5 cm⁻¹ (root mean square). So small a cell describes the lowest band poorly, and overstates a localised mode's participation ratio.", "columns": ["per cent of the modes", "their mean diffusivity in mm²/s", "per cent of the conductivity at 300 K", "their mean participation ratio at Γ", "per cent of the infrared intensity at Γ, by the Born charges of cells 1, 3 and 6"], "by_wavenumber_per_cm": {"0 to 50": [18.6, 0.294, 47.4, 0.41, 4.3], "50 to 100": [27.6, 0.141, 33.5, 0.37, 12.1], "100 to 150": [17.9, 0.07, 10.6, 0.23, 17.2], "150 to 200": [11.9, 0.037, 3.6, 0.12, 16.7], "200 to 250": [8.9, 0.028, 2.0, 0.08, 15.0], "250 to 300": [7.5, 0.035, 2.0, 0.07, 21.7], "300 to 350": [7.1, 0.019, 1.0, 0.05, 12.7], "350 to 400": [0.4, 0.0, 0.0, 0.02, 0.3], "400 to 450": [0.1, 0.0, 0.0, 0.01, 0.0], "450 to 500": [0.1, 0.0, 0.0, 0.02, 0.0]}}, "run_times": ["r²SCAN+rVV10 relaxation, perturbation theory with a field and Allen–Feldman sums in our DFT code, 3 runs (100 atoms): 928 to 1,045 s each on 16 vCPUs (AMD EPYC).", "r²SCAN+rVV10 relaxation, perturbation theory and Allen–Feldman sums in our DFT code, 3 runs (100 atoms): 833 to 927 s each on 16 vCPUs (AMD EPYC)."]}